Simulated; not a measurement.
{"formula": "C7H7N3O", "space_group": "P2_1/c", "property": "electric field gradients and quadrupole couplings", "method": {"name": "r²SCAN+rVV10", "program": "dft", "known_error": "In our tests on 74 crystals, 83 quadrupole couplings of various elements lay typically 10% from the measured ones, and within 25% four times in five, though small ones can be far off."}, "notes": ["The gradients are for atoms at rest. Vzz is the tensor's principal value of largest size. A coupling is the size of eQVzz/h, for the isotope's tabulated quadrupole moment Q (Stone, IAEA, INDC(NDS)-0833, 2021). A site's number counts its element's sites in the structure's order.", "Our tests had no ²H, and no ¹⁴N in a molecule. Where water or a CH₃, NH₃ or NH₄ group turns, a measured coupling is an average, and can be far smaller.", "The remaining notes are on the crystal's structure and ground state.", "In a crystal of molecules, the gap in r²SCAN+rVV10 was typically 35 to 45% narrower than by G₀W₀ in our tests."], "caution": "Some of these results are doubtful; see the notes after them.", "structure": {"cell": {"a": 7.197, "b": 9.855, "c": 9.073, "beta": 94.06}, "sites": [["C", "4e", 0.0833, 0.0246, 0.176], ["C", "4e", 0.214, 0.5099, 0.9415], ["C", "4e", 0.2305, 0.6494, 0.963], ["C", "4e", 0.2733, 0.085, 0.5504], ["C", "4e", 0.3111, 0.6906, 0.0984], ["C", "4e", 0.3547, 0.042, 0.687], ["C", "4e", 0.3727, 0.5963, 0.2084], ["H", "4e", 0.0269, 0.5944, 0.3631], ["H", "4e", 0.0249, 0.5771, 0.6844], ["H", "4e", 0.1832, 0.7212, 0.8782], ["H", "4e", 0.249, 0.1164, 0.0517], ["H", "4e", 0.3272, 0.7015, 0.6193], ["H", "4e", 0.4007, 0.1138, 0.7721], ["H", "4e", 0.4367, 0.6332, 0.3125], ["O", "4e", 0.2297, 0.0215, 0.084], ["N", "4e", 0.1448, 0.0673, 0.326], ["N", "4e", 0.1613, 0.1995, 0.3594], ["N", "4e", 0.2371, 0.2121, 0.493]], "relaxed_in": "r²SCAN+rVV10", "starting_structure": "a measured one from the Crystallography Open Database"}, "values": {"sites": {"C1": {"Vzz_1e21_V_per_m2": -3.84, "asymmetry": 0.86}, "C2": {"Vzz_1e21_V_per_m2": -2.69, "asymmetry": 0.14}, "C3": {"Vzz_1e21_V_per_m2": 2.11, "asymmetry": 0.47}, "C4": {"Vzz_1e21_V_per_m2": -2.11, "asymmetry": 0.38}, "C5": {"Vzz_1e21_V_per_m2": 3.09, "asymmetry": 0.09}, "C6": {"Vzz_1e21_V_per_m2": 2.8, "asymmetry": 0.29}, "C7": {"Vzz_1e21_V_per_m2": 2.71, "asymmetry": 0.08}, "H1": {"Vzz_1e21_V_per_m2": 2.69, "asymmetry": 0.07, "isotope": "2H", "quadrupole_coupling_size_MHz": 0.186, "highest_NQR_line_MHz": 0.143}, "H2": {"Vzz_1e21_V_per_m2": 2.58, "asymmetry": 0.06, "isotope": "2H", "quadrupole_coupling_size_MHz": 0.178, "highest_NQR_line_MHz": 0.136}, "H3": {"Vzz_1e21_V_per_m2": 2.91, "asymmetry": 0.07, "isotope": "2H", "quadrupole_coupling_size_MHz": 0.201, "highest_NQR_line_MHz": 0.154}, "H4": {"Vzz_1e21_V_per_m2": 2.89, "asymmetry": 0.17, "isotope": "2H", "quadrupole_coupling_size_MHz": 0.2, "highest_NQR_line_MHz": 0.158}, "H5": {"Vzz_1e21_V_per_m2": 2.78, "asymmetry": 0.05, "isotope": "2H", "quadrupole_coupling_size_MHz": 0.192, "highest_NQR_line_MHz": 0.146}, "H6": {"Vzz_1e21_V_per_m2": 2.91, "asymmetry": 0.05, "isotope": "2H", "quadrupole_coupling_size_MHz": 0.201, "highest_NQR_line_MHz": 0.153}, "H7": {"Vzz_1e21_V_per_m2": 2.88, "asymmetry": 0.06, "isotope": "2H", "quadrupole_coupling_size_MHz": 0.199, "highest_NQR_line_MHz": 0.152}, "O": {"Vzz_1e21_V_per_m2": 16.1, "asymmetry": 0.9, "isotope": "17O", "quadrupole_coupling_size_MHz": 9.97, "highest_NQR_line_MHz": 2.68}, "N1": {"Vzz_1e21_V_per_m2": -6.2, "asymmetry": 0.61, "Vzz_axis": "at 88° to its shortest bond (to N)", "isotope": "14N", "quadrupole_coupling_size_MHz": 3.06, "highest_NQR_line_MHz": 2.77}, "N2": {"Vzz_1e21_V_per_m2": -9.33, "asymmetry": 0.54, "Vzz_axis": "at 48° to its shortest bond (to N)", "isotope": "14N", "quadrupole_coupling_size_MHz": 4.61, "highest_NQR_line_MHz": 4.08}, "N3": {"Vzz_1e21_V_per_m2": -7.83, "asymmetry": 0.47, "Vzz_axis": "at 65° to its shortest bond (to N)", "isotope": "14N", "quadrupole_coupling_size_MHz": 3.87, "highest_NQR_line_MHz": 3.36}}}, "ground_state": {"method": "r²SCAN+rVV10", "program": "dft", "energy_above_hull_meV_per_atom": 264, "magnetic_order": "none"}, "notes_on_the_results": {"notes": ["By Löwdin's projections, N1's p orbital along the axis of Vzz holds 1.46 electrons, and the two across it 1.14 each on average; N2's p orbital along the axis of Vzz holds 1.48 electrons, and the two across it 1.05 each on average; N3's p orbital along the axis of Vzz holds 1.50 electrons, and the two across it 1.13 each on average. These counts move charge from anions to cations, so they compare only between sites with like neighbours, and to about 0.03 electron. In our tests such counts followed large changes of a gradient, but not always those of about 10%.", "Where the asymmetry is near 1, Vzz's sign and axis say little.", "The remaining notes are on the crystal's structure and ground state.", "Its volume ends 8% smaller than in the measured structure from which it began. The calculation leaves out thermal and zero-point expansion."]}, "run_times": {"this_property": ["r²SCAN+rVV10 single point with electric field gradients (72 atoms, 72 k-points): 19 s on 16 vCPUs (AMD EPYC).", "r²SCAN+rVV10 single point (72 atoms, 72 k-points): 34 s on 16 vCPUs (AMD EPYC).", "Together these used 14 vCPU-minutes."]}}